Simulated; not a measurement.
{"formula": "La4Rh3Ga16", "space_group": "P4/mmm", "property": "electric field gradients and quadrupole couplings", "method": {"name": "r²SCAN", "program": "dft", "known_error": "In our tests on 74 crystals, 83 quadrupole couplings of various elements lay typically 10% from the measured ones, and within 25% four times in five, though small ones can be far off."}, "notes": ["The gradients are for atoms at rest. Vzz is the tensor's principal value of largest size. A coupling is the size of eQVzz/h, for the isotope's tabulated quadrupole moment Q (Stone, IAEA, INDC(NDS)-0833, 2021). A site's number counts its element's sites in the structure's order."], "caution": "Some of these results are doubtful; see the notes after them.", "structure": {"cell": {"a": 6.249, "c": 11.481}, "sites": [["La", "4i", 0, 0.5, 0.1958], ["Rh", "1a", 0, 0, 0], ["Rh", "2e", 0, 0.5, 0.5], ["Ga", "2g", 0, 0, 0.2258], ["Ga", "2h", 0.5, 0.5, 0.1887], ["Ga", "4j", 0.2884, 0.2884, 0], ["Ga", "8r", 0.2458, 0.2458, 0.3862]], "relaxed_in": "r²SCAN", "starting_structure": "a calculated one from the Alexandria database"}, "values": {"sites": {"La": {"Vzz_1e21_V_per_m2": 3.41, "asymmetry": 0.85, "isotope": "139La", "quadrupole_coupling_size_MHz": 17.0, "highest_NQR_line_MHz": 3.36}, "Rh1": {"Vzz_1e21_V_per_m2": -2.89, "asymmetry": 0.0}, "Rh2": {"Vzz_1e21_V_per_m2": 2.99, "asymmetry": 0.58}, "Ga1": {"Vzz_1e21_V_per_m2": -2.73, "asymmetry": 0.0, "Vzz_axis": "along c (towards a neighbouring Rh)", "isotope": "69Ga", "quadrupole_coupling_size_MHz": 11.3, "highest_NQR_line_MHz": 5.64}, "Ga2": {"Vzz_1e21_V_per_m2": 5.67, "asymmetry": 0.0, "Vzz_axis": "along c", "isotope": "69Ga", "quadrupole_coupling_size_MHz": 23.5, "highest_NQR_line_MHz": 11.7}, "Ga3": {"Vzz_1e21_V_per_m2": 3.39, "asymmetry": 0.06, "Vzz_axis": "along c", "isotope": "69Ga", "quadrupole_coupling_size_MHz": 14.0, "highest_NQR_line_MHz": 7.02}, "Ga4": {"Vzz_1e21_V_per_m2": 13.8, "asymmetry": 0.33, "Vzz_axis": "at 87° to its shortest bond (to Rh)", "isotope": "69Ga", "quadrupole_coupling_size_MHz": 57.2, "highest_NQR_line_MHz": 29.1}}}, "ground_state": {"method": "r²SCAN", "program": "dft", "energy_above_hull_meV_per_atom": 30, "magnetic_order": "none"}, "notes_on_the_results": {"notes": ["By Löwdin's projections, Ga2's p orbital along the axis of Vzz holds 0.59 electrons, and the two across it 0.70 each on average; Ga3's p orbital along the axis of Vzz holds 0.65 electrons, and the two across it 0.70 each on average; Ga4's p orbital along the axis of Vzz holds 0.48 electrons, and the two across it 0.74 each on average. These counts move charge from anions to cations, so they compare only between sites with like neighbours, and to about 0.03 electron. In our tests such counts followed large changes of a gradient, but not always those of about 10%.", "At La, Rh1 and Rh2, a coarser mesh of k-points may change the gradient by up to a quarter, or by 0.04 × 10²¹ V/m² where it is small.", "Where the asymmetry is near 1, Vzz's sign and axis say little."]}, "run_times": {"this_property": ["r²SCAN single point with electric field gradients, 2 runs (23 atoms): 20 s (192 k-points) and 40 s (400 k-points) on 16 vCPUs (Intel Xeon).", "r²SCAN single point (23 atoms, 192 k-points): 39 s on 16 vCPUs (Intel Xeon).", "Together these used 26 vCPU-minutes."]}}